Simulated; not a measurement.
{"material": "amorphous Si₅₀Al₂₉B₂₁ oxide", "nominal_atomic_percent": {"Al": 10.55, "B": 7.64, "O": 63.64, "Si": 18.18}, "how_its_cells_were_made": "The learned potential PET-MAD-S 1.6 cooled 6 melts of about 99 atoms (starting temperature 4200 to 4500 K) at 110 to 120 K/ps, with its pressure corrected to DFT's, to 45% of their starting temperature, and then to 300 K in a few ps. VASP, in r²SCAN+rVV10 without spin, then relaxed each glass's atoms and volume at 0 K. Springs kept the hot anions from pairing. So fast a quench leaves more disorder than a real glass has, and the composition may really crystallise or unmix.", "cell": "Number 4 of 6. One cell's values scatter about the glass's.", "atoms_in_the_cell": {"Al": 11, "B": 7, "O": 63, "Si": 18}, "structure": {"method": "A learned potential's quench, last relaxed in r²SCAN+rVV10 by our DFT code.", "cubic_cell_side_angstrom": 11.062, "positions_angstrom": {"Al": [[3.48, 5.63, 5.66], [6.86, 6.53, 1.55], [7.5, 4.07, 3.22], [10.6, 10.6, 1.94], [3.93, 2.74, 7.34], [1.33, 9.2, 7.62], [4.99, 6.03, 8.25], [7.92, 3.46, 0.62], [5.64, 4.16, 5.13], [8.9, 1.89, 9.67], [5.27, 9.19, 8.8]], "B": [[3.6, 11.06, 10.28], [10.19, 8.29, 6.22], [7.02, 6.76, 4.23], [10.1, 9.67, 4.46], [1.11, 2.96, 8.5], [4.79, 2.82, 2.76], [0.77, 5.84, 5.09]], "O": [[10.7, 2.42, 4.01], [5.42, 9.09, 7.06], [6.74, 9.4, 9.66], [9.33, 0.3, 9.23], [4.74, 6.6, 6.56], [0.46, 10.12, 8.95], [0.57, 7.39, 1.6], [9.49, 2.89, 6.32], [7.64, 4.9, 1.63], [8.09, 1.53, 0.12], [8.99, 0.07, 2.23], [0.51, 4.1, 8.9], [4.19, 3.76, 2.0], [9.31, 8.76, 9.85], [3.97, 1.34, 6.3], [6.82, 3.32, 6.12], [6.19, 4.88, 8.49], [4.19, 0.19, 0.43], [3.34, 5.56, 8.67], [7.47, 7.37, 0.18], [9.4, 8.79, 5.21], [0.37, 8.84, 6.29], [1.9, 6.2, 5.73], [4.21, 10.01, 2.73], [0.4, 5.18, 0.23], [4.05, 5.36, 4.03], [6.88, 7.52, 5.38], [2.29, 2.81, 7.91], [2.17, 8.43, 3.39], [2.39, 0.67, 10.05], [2.27, 7.01, 10.71], [7.82, 2.79, 8.46], [9.83, 7.31, 7.09], [8.52, 5.08, 7.19], [9.78, 5.9, 9.35], [2.25, 8.0, 8.29], [10.66, 9.16, 3.21], [4.22, 4.1, 6.22], [5.82, 3.19, 3.64], [5.06, 2.51, 8.62], [6.53, 3.49, 10.67], [4.51, 8.22, 4.62], [4.63, 7.53, 9.25], [0.39, 1.76, 8.76], [2.02, 10.92, 7.4], [2.98, 10.18, 5.14], [0.19, 4.64, 5.36], [4.37, 1.54, 2.72], [2.48, 5.67, 1.9], [0.2, 6.71, 4.15], [8.94, 4.28, 4.13], [1.52, 1.25, 5.23], [7.38, 7.27, 3.06], [0.79, 0.45, 2.71], [6.41, 0.24, 1.81], [10.34, 10.96, 4.77], [7.87, 2.53, 2.23], [10.78, 10.38, 0.28], [9.49, 3.5, 10.52], [4.05, 10.27, 9.31], [6.69, 5.39, 4.33], [5.12, 6.25, 1.69], [7.66, 7.2, 8.6]], "Si": [[10.09, 3.59, 4.94], [6.26, 3.42, 9.12], [4.01, 5.35, 2.39], [10.58, 4.68, 10.03], [7.83, 0.99, 1.65], [0.35, 1.01, 4.15], [7.76, 8.2, 9.93], [3.47, 9.24, 3.93], [8.14, 3.53, 6.94], [1.45, 6.27, 0.82], [4.8, 0.21, 1.9], [1.38, 0.48, 8.83], [5.45, 7.99, 5.92], [3.01, 7.01, 9.28], [10.1, 10.15, 9.92], [8.93, 6.37, 8.04], [0.69, 7.86, 3.14], [2.72, 0.47, 5.95]]}}, "density": {"method": "The volume that VASP's r²SCAN+rVV10 gave after the learned potential's quench.", "known_error": "It was 4% from the measured density (root mean square) in 45 oxide glasses and dense films.", "g_per_cm3": 2.31}, "thermal_conductivity": {"method": "Calculated by the harmonic theory of Allen and Feldman, in r²SCAN+rVV10 without spin, by our plane-wave PAW DFT code. That relaxed the cell's atoms again at its volume, to 0.003 eV/Å, and found its force constants by perturbation theory, at 500 eV and Γ. They were interpolated to 4×4×4 wavevectors, with the long-ranged forces of the Born charges. A mode's diffusivity sums its couplings to the others by the heat flux, and we gave that sum's delta function a Gaussian's standard deviation of 1.6 meV, which is four spacings of the lower half of the modes. The modes have Bose–Einstein statistics, and the structure is frozen at every temperature. Anharmonicity, the long free paths of sound waves, any electrons' heat and a film's interfaces are left out.", "known_error": "It usually reads low, and it failed its check on films. For about 55 bulk oxide glasses at room temperature, it gave a median 0.8 of the measured value, and 0.65 to 1.1 for eight in ten. About a quarter of those were measured as diffusivities, which we multiplied by our own heat capacities. For 19 oxide and nitride films the median was 0.8 too, but that range was 0.5 to 1.6, and it predicted the changes between one laboratory's films no better than assuming none. In–Zn and In–Ga–Zn oxides read 0.45 to 0.75, and no oxide of Hf or Zr could be checked. Other temperatures are nearly unchecked, and the cold values can be much lower still, as Si₃N₄'s was at 100 K.", "at_300_k_w_per_m_k": 0.876, "along_x_y_and_z_at_300_k_w_per_m_k": [0.856, 0.832, 0.94], "by_temperature_w_per_m_k": {"100 K": 0.43, "150 K": 0.601, "200 K": 0.722, "250 K": 0.81, "300 K": 0.876, "400 K": 0.965, "500 K": 1.02, "600 K": 1.06}}, "dielectric_response": {"method": "Perturbation theory in r²SCAN+rVV10 by our DFT code, on a shifted 2×2×2 mesh, with the ions' part from the harmonic modes at Γ. One soft mode can dominate that part in a cell.", "known_error": "These weren't themselves checked against measurements. In 356 oxide cells both constants were a median 2% above those of a method in VASP, whose static constant erred by about 25% against measured oxides. That one was 1.6 to 1.8 times too high for five of nine films with much La or Zr, and only 0.4 to 0.6 of the four highest measured constants, those of Nb₂O₅, SrTa₂O₆, LaLuO₃ and a bismuth borate.", "electronic_dielectric_constant": 2.26, "static_dielectric_constant": 4.78, "mean_born_charges_e": {"Al": 2.69, "B": 2.19, "O": -1.64, "Si": 3.23}}, "run_times": ["r²SCAN+rVV10 relaxation, perturbation theory with a field and Allen–Feldman sums in our DFT code (99 atoms): 471 s on 16 vCPUs (AMD EPYC)."]}